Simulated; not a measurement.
{"formula": "AgSb3S5", "space_group": "C2/m", "property": "relaxed structure and formation energy", "method": {"name": "r²SCAN", "program": "dft", "known_error": "On compounds other than oxides and halides in our tests, it missed measured formation enthalpies by 0.06 eV per atom and volumes by 1.6% on average. Its competing phases and elements may have used any of our builds. Put on one zero, their energies agreed within 0.13 meV per atom in nine of ten, but about one magnetic run in fifty ended in another state."}, "notes": ["A learned potential took the relaxation's first steps, and DFT finished it. No distortion of lower symmetry was looked for, except any that an order of spins or orbitals brings, so the crystal may be unstable against one.", "The values with spin–orbit coupling rest on a further run, with no atom moved. All the others leave it out.", "The hull is built from a list of measured and predicted phases of these elements, in the same method. Most of those were relaxed by a learned potential and then loosely by DFT, which in a few left the potential's cell as it was.", "In our tests the cohesive energies of 22 transition metals missed by 0.4 eV per atom on average, and a compound carries its elements' errors in proportion.", "A label such as Ag1 counts that element's sites, in the structure's order.", "The formation energy is relative to fcc Ag, rhombohedral Sb and orthorhombic S₈.", "Our list of phases has no other structure of this formula, so none was compared.", "r²SCAN puts Cu's and Ag's filled d levels too high, so such a compound's gap is typically 0.6 to 1.1 eV too narrow, and can close."], "caution": "Some of these results are doubtful; see the notes after them.", "structure": {"cell": {"a": 13.368, "b": 3.936, "c": 16.307, "beta": 96.68}, "sites": [["Ag", "2a", 0, 0, 0], ["Ag", "2d", 0, 0.5, 0.5], ["Sb", "4i", 0.0201, 0, 0.2871], ["Sb", "4i", 0.2449, 0, 0.613], ["Sb", "4i", 0.285, 0, 0.1057], ["S", "4i", 0.0748, 0, 0.863], ["S", "4i", 0.145, 0, 0.4413], ["S", "4i", 0.3452, 0, 0.9671], ["S", "4i", 0.3515, 0, 0.7538], ["S", "4i", 0.4051, 0, 0.3528]], "relaxed_in": "r²SCAN", "before_relaxation": {"source": "a guess, made by putting other elements into another crystal's structure, and relaxing or resizing it with learned potentials", "space_group": "C2/m", "cell": {"a": 13.338, "b": 3.987, "c": 16.336, "beta": 96.05}, "sites": [["Ag", "2a", 0, 0, 0], ["Ag", "2d", 0, 0.5, 0.5], ["Sb", "4i", 0.0196, 0, 0.2882], ["Sb", "4i", 0.2468, 0, 0.6156], ["Sb", "4i", 0.2848, 0, 0.1042], ["S", "4i", 0.076, 0, 0.8629], ["S", "4i", 0.1449, 0, 0.4381], ["S", "4i", 0.3457, 0, 0.9662], ["S", "4i", 0.3508, 0, 0.7538], ["S", "4i", 0.4083, 0, 0.3549]]}}, "values": {"formation_energy_eV_per_atom": -0.251, "energy_above_hull_meV_per_atom": 35, "cohesive_energy_eV_per_atom": 3.06, "band_gap_eV": 0.4, "gap_is_direct": false, "least_direct_gap_eV": 0.43, "density_g_per_cm3": 4.94, "volume_Å3_per_atom": 23.67, "magnetic_order": "none", "formation_energy_with_spin_orbit_eV_per_atom": -0.241, "band_gap_with_spin_orbit_eV": 0.34, "least_direct_gap_with_spin_orbit_eV": 0.37, "dimensions_of_bonding": 3, "is_polar": false, "nearest_neighbours_Å": {"Sb–S": 2.49, "Ag–S": 2.55}, "neighbours": {"Ag1": "6 S (2 at 2.55 and 4 at 2.86 Å, the nearest two 180° apart) [AgS₆ octahedron, uneven bonds, angles 79 to 101°]", "Ag2": "6 S (2 at 2.58 and 4 at 3.00 Å, the nearest two 180° apart) [AgS₆ octahedron, uneven bonds, angles 82 to 98°]", "Sb1 and Sb2": "6 S at 2.56 to 2.96 Å [SbS₆ octahedron, uneven bonds, angles 84 to 99°]", "Sb3": "5 S (1 at 2.49, 2 at 2.72 and 2 at 2.80 Å)", "S1": "1 Ag at 2.55 Å and 3 Sb (1 at 2.62 and 2 at 2.72 Å)", "S2": "4 Sb (2 at 2.67, 1 at 2.85 and 1 at 2.96 Å) and 2 Ag at 3.00 Å", "S3": "3 Sb (1 at 2.49 and 2 at 2.80 Å) and 2 Ag at 2.86 Å", "S4": "3 Sb (1 at 2.56 and 2 at 2.74 Å)", "S5": "1 Ag at 2.58 Å and 4 Sb (2 at 2.79 and 2 at 2.91 Å)"}, "shortest_distances_of_other_pairs_Å": {"Sb–Sb": 3.9, "Ag–Ag": 3.94, "Ag–Sb": 3.99}, "lowest_mixture_of_other_formulas": [{"formula": "Sb2S3", "space_group": "Pnma", "share_of_atoms": 0.556, "formation_energy_eV_per_atom": -0.304, "structure_is_from": "the Materials Project"}, {"formula": "AgSbS2", "space_group": "C2/c", "share_of_atoms": 0.444, "formation_energy_eV_per_atom": -0.264, "structure_is_from": "the Materials Project"}], "energy_above_that_mixture_meV_per_atom": 35}, "notes_on_the_results": {"notes": ["With a gap as narrow as this crystal's, r²SCAN can put the wrong valley lowest, as it does in Ge.", "Through its 6 S, Ag1 shares edges with 2 Ag and 6 Sb, and corners with 6 Sb. Through its 6 S, Ag2 shares edges with 2 Ag and 10 Sb, and corners with 4 Sb. Through its 6 S, Sb1 shares edges with 2 Ag and 5 Sb, and corners with 1 Ag and 5 Sb (Sb–S–Sb 115 to 171°). Through its 6 S, Sb2 shares edges with 3 Ag and 7 Sb, and corners with 2 Ag and 3 Sb (Sb–S–Sb 167 to 171°). Through its 5 S, Sb3 shares edges with 3 Ag and 4 Sb, and corners with 2 Ag and 2 Sb (Sb–S–Sb 115°).", "The relaxed crystal is itself among the listed phases, one built by analogy with a form of AgBi₃S₅.", "No moments survive from a start with parallel spins.", "The band gap is indirect, from a point near k = (1, 0, −0.2) to the zone-boundary point k = (1, 0, −0.5). At their nearest, the two edges' k-points lie 0.12 Å⁻¹ apart. The least direct gap lies at a point near k = (1, 0, −0.25). Here k is in the reciprocal axes of the conventional cell.", "Spin–orbit coupling changes the gap by at most a third, and on average narrows the direct gaps by under a third of the least one, so the bands are taken not to be inverted by it."]}, "run_times": {"relaxation_and_ground_state": ["The learned potential PET-MAD, first guess at the structure, which DFT may not use (18 atoms): 14 s on 4 vCPUs (AMD EPYC).", "r²SCAN single point, 2 runs (18 atoms): 13 s (40 k-points) and 16 s (24 k-points, spin-polarised) on 4 vCPUs (AMD EPYC).", "r²SCAN single point, 2 runs (18 atoms, 120 k-points): 12 s each on 16 vCPUs (AMD EPYC).", "r²SCAN relaxation (18 atoms, 48 k-points, 7 steps): 14 s on 16 vCPUs (AMD EPYC).", "r²SCAN single point with band energies, 3 runs (18 atoms, 54 k-points): from 9 s (bands at 11 k-points) to 14 s (bands at 109 k-points) on 16 vCPUs (AMD EPYC), summing to 35 s.", "r²SCAN+SOC single point with band energies, 2 runs (18 atoms, 40 k-points): 24 s (bands at 13 k-points) and 24 s (with a search for the band edges over many further k-points) on 16 vCPUs (AMD EPYC).", "Together these used 35 vCPU-minutes."]}}